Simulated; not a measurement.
{"formula": "LaAgO2", "space_group": "R-3m", "property": "orbital make-up of the electronic states", "method": {"name": "r²SCAN, with Löwdin's projections of the states", "program": "our DFT code", "known_error": "In our tests on 61 crystals, our DFT code and VASP agreed within 0.05 eV on a centre and 1 point on a share nine times in ten, but another choice of orbitals often changes a share by 10 to 60% of itself, and typically moves a centre by 0.1 eV, or by 0.3 for an early metal's d and 0.7 for a metal's p."}, "notes": ["Our DFT code projects the states on free atoms' orbitals, made orthogonal by Löwdin's method, and our own script averages over energy, so counts and shares are approximate.", "A shell's centre is the mean energy of the middle 80% of its filled states, over all its element's atoms, and its marks are the means around their 10% and 90% points. Its count includes its share of the bonds, so a formally empty shell has one too.", "What a shell has below the lowest energy that is counted, as in the 2s bands of N, O and F, is left out, so its count can be short.", "Energies are from the valence-band top, and states are counted down to −12 eV. A shell may have gaps between its marks, so its centre is a mean and needn't be a level. Weight in a distant band can pull a mark far out, and the centre too.", "The shares of the highest filled and the lowest empty state are means over any states that are degenerate with them. Those within 0.3 eV can differ, since a flatter band nearby can outweigh that state.", "The d shell of La is wide enough to take in part of the neighbours' states, so its weight in the filled states can be too high.", "The f shell of La is empty in the free atom, so its count is mixed in from other states, and its weight in the filled states depends much on the projection.", "The remaining notes are on the crystal's structure and ground state.", "r²SCAN puts Cu's and Ag's filled d levels too high, so such a compound's gap is typically 0.8 to 1.5 eV too narrow, and can close."], "caution": "Some of these results are doubtful; see the notes after them.", "structure": {"cell": {"a": 3.82, "c": 18.46}, "sites": [["Ag", "3a", 0, 0, 0], ["La", "3b", 0, 0, 0.5], ["O", "6c", 0, 0, 0.1105]], "relaxed_in": "r²SCAN", "starting_structure": "a calculated one from the Materials Project"}, "values": {"filled_shells": {"Ag 4d": {"electrons_per_atom": 9.7, "centre_eV": -2.36, "lower_mark_eV": -3.7, "upper_mark_eV": -0.5}, "La 5d": {"electrons_per_atom": 1.2, "centre_eV": -2.13, "lower_mark_eV": -3.8, "upper_mark_eV": -0.6}, "La 4f": {"electrons_per_atom": 0.2, "centre_eV": -1.07, "lower_mark_eV": -2.9, "upper_mark_eV": -0.1}, "O 2p": {"electrons_per_atom": 4.8, "centre_eV": -1.81, "lower_mark_eV": -3.8, "upper_mark_eV": -0.3}}, "shares_within_0.3_eV_of_the_valence_band_top_percent": {"O 2p": 53, "Ag 4d": 32, "La 4f": 3, "La 5d": 2, "the rest": 11}, "shares_within_0.3_eV_of_the_conduction_band_bottom_percent": {"La 5d": 22, "O 2p": 15, "Ag 4d": 10, "La 4f": 2, "the rest": 52}, "shares_of_the_highest_filled_state_percent": {"Ag 4d": 44, "O 2p": 34, "La 4f": 2, "La 5d": 2, "the rest": 19}, "shares_of_the_lowest_empty_state_percent": {"Ag 4d": 20, "O 2p": 17, "the rest": 63}}, "ground_state": {"method": "r²SCAN", "program": "our DFT code", "energy_above_hull_meV_per_atom": 23, "magnetic_order": "none"}, "notes_on_the_results": {"notes": ["The rest of the states lies in shells that aren't named, such as most elements' outer s, or in no orbital, as between the atoms. At the conduction-band bottom it is so large that the named shells are a poor description. Most metals' empty p shells aren't projected on, so their neighbours' counts and shares take in part of that weight."]}, "run_times": {"this_property": ["Our DFT code, r²SCAN single point with density of states (4 atoms, 8×8×8 k-mesh, 17×17×17 k-mesh for the density of states): 21 s on 4 vCPUs (AMD EPYC)."]}}